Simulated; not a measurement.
{"formula": "K3Ac2BiS6", "space_group": "C2/m", "property": "electric field gradients and quadrupole couplings", "method": {"name": "r²SCAN+rVV10", "program": "dft", "known_error": "In our tests on 74 crystals, 83 quadrupole couplings of various elements lay typically 10% from the measured ones, and within 25% four times in five, though small ones can be far off."}, "notes": ["The gradients are for atoms at rest. Vzz is the tensor's principal value of largest size. A coupling is the size of eQVzz/h, for the isotope's tabulated quadrupole moment Q (Stone, IAEA, INDC(NDS)-0833, 2021, and for Bi arXiv:2503.19488). A site's number counts its element's sites in the structure's order. The gradients are calculated with harder PAW data than usual, which can change the gradients at elements other than Bi by about a tenth.", "Spin–orbit coupling is left out, which can move the gradients at and beside Bi. In our tests it moved some heavy elements' by next to nothing, and Bi's in Bi₂Se₃ by over half.", "The remaining notes are on the crystal's structure and ground state.", "Without spin–orbit coupling, the gap in r²SCAN+rVV10 of a compound of Pb, Bi or Po can be far wider than the real one, as it is in PbTe and Bi₂Te₃.", "With spin–orbit coupling a gap in r²SCAN+rVV10 is usually too narrow, so it needn't be nearer the real one than the gap without."], "values": {"sites": {"K1": {"Vzz_1e21_V_per_m2": -1.34, "asymmetry": 0.64, "isotope": "39K", "quadrupole_coupling_size_MHz": 1.95, "highest_NQR_line_MHz": 1.04}, "K2": {"Vzz_1e21_V_per_m2": -1.09, "asymmetry": 0.1, "isotope": "39K", "quadrupole_coupling_size_MHz": 1.59, "highest_NQR_line_MHz": 0.797}, "Bi": {"Vzz_1e21_V_per_m2": -3.7, "asymmetry": 0.13, "Vzz_axis": "at 52° to its shortest bond (to S)", "isotope": "209Bi", "quadrupole_coupling_size_MHz": 37.8, "highest_NQR_line_MHz": 6.29}, "Ac": {"Vzz_1e21_V_per_m2": 14.5, "asymmetry": 0.03}, "S1": {"Vzz_1e21_V_per_m2": 6.73, "asymmetry": 0.04, "isotope": "33S", "quadrupole_coupling_size_MHz": 11.3, "highest_NQR_line_MHz": 5.65}, "S2": {"Vzz_1e21_V_per_m2": 6.72, "asymmetry": 0.06, "isotope": "33S", "quadrupole_coupling_size_MHz": 11.3, "highest_NQR_line_MHz": 5.64}}}, "structure": {"cell": {"a": 7.462, "b": 12.924, "c": 7.721, "beta": 108.79}, "sites": [["K", "2a", 0, 0, 0], ["K", "4g", 0, 0.3349, 0], ["Bi", "2d", 0, 0.5, 0.5], ["Ac", "4h", 0, 0.1668, 0.5], ["S", "4i", 0.2503, 0, 0.716], ["S", "8j", 0.2333, 0.3391, 0.7174]], "relaxed_in": "r²SCAN+rVV10", "starting_structure": "a calculated one from the Alexandria database"}, "ground_state": {"method": "r²SCAN+rVV10", "program": "dft", "energy_above_hull_meV_per_atom": 3, "magnetic_order": "none"}, "notes_on_the_results": {"notes": ["By Löwdin's projections, Bi's p orbital along the axis of Vzz holds 0.71 electrons, and the two across it 0.68 each on average. These counts move charge from anions to cations, so they compare only between sites with like neighbours, and to about 0.03 electron. In our tests an imbalance of under 0.2 electron followed the gradient poorly."]}, "run_times": {"this_property": ["r²SCAN+rVV10 single point with electric field gradients (12 atoms, 5×5×5 k-mesh, 800 eV cutoff): 17 s on 16 vCPUs (AMD EPYC).", "r²SCAN+rVV10 single point (12 atoms, 5×5×5 k-mesh): 24 s on 16 vCPUs (Intel Xeon).", "Together these used 11 vCPU-minutes."]}}